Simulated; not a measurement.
{"formula": "HfTi5C5", "space_group": "C2/m", "property": "plasma frequency and Fermi velocity", "method": {"name": "r²SCAN", "program": "The DFT code and BoltzTraP2 26.3.1", "known_error": "In our tests on 28 metals, its plasma frequencies missed the measured ones by 13% in the median and were mostly too high, most of all in the magnets Fe and FeSn, at 1.7 and 2.6 times the measured."}, "notes": ["BoltzTraP2 interpolated the bands from 4016 irreducible k-points. The sums over the Fermi surface are at 300 K, without spin–orbit coupling. The plasma frequency is Drude's, unscreened. All electrons are taken to have one mean free path λ, which isn't calculated. Correlations that make electrons heavier are left out."], "values": {"plasma_frequency_eV": 3.08, "rms_fermi_velocity_1e5_m_per_s": 3.51, "resistivity_times_mean_free_path_1e-16_ohm_m2": 19.6, "lowest_plasma_frequency_eV": 2.64, "highest_plasma_frequency_eV": 3.58, "resistivity_times_mean_free_path_along_best_axis_1e-16_ohm_m2": 15.3, "resistivity_times_mean_free_path_along_worst_axis_1e-16_ohm_m2": 27.0}, "structure": {"cell": {"a": 9.813, "b": 4.397, "c": 6.217, "beta": 108.45}, "sites": [["Hf", "2a", 0, 0, 0], ["Ti", "2c", 0, 0, 0.5], ["Ti", "4i", 0.3226, 0, 0.6693], ["Ti", "4i", 0.3287, 0, 0.1532], ["C", "2b", 0, 0.5, 0], ["C", "4i", 0.1696, 0, 0.8277], ["C", "4i", 0.1704, 0, 0.3435]], "relaxed_in": "r²SCAN", "starting_structure": "a calculated one from the Alexandria database"}, "ground_state": {"method": "r²SCAN", "program": "dft", "energy_above_hull_meV_per_atom": 75, "magnetic_order": "none"}, "notes_on_the_results": {"notes": ["The plasma frequency is 3.58 eV at 13° from a, 2.95 along b and 2.64 at 13° from the normal to the ab plane, with a root mean square of 3.08. On their own k-mesh, these sums have 0.34 states per eV and atom at the Fermi level.", "The resistivity times λ is 15.3 × 10⁻¹⁶ Ω m² at 12° from a, 19.9 along b and 27.0 at 12° from the normal to the ab plane, with a harmonic mean of 19.6."]}, "run_times": {"this_property": ["r²SCAN single point with band energies, 9 runs (11 atoms, 405 k-points): from 9 s (bands at 164 k-points) to 32 s (bands at 1,171 k-points) on 16 vCPUs (AMD EPYC), summing to 2.5 min.", "BoltzTraP2, band interpolation and Boltzmann transport, 3 runs (11 atoms, 5 bands): from 5 s (164 irreducible k-points) to 7 s (1,171 irreducible k-points) on 4 vCPUs (AMD EPYC), summing to 17 s.", "BoltzTraP2, band interpolation and Boltzmann transport (11 atoms, 5 bands, 4,016 irreducible k-points): 1.8 min on 32 vCPUs (AMD EPYC).", "Together these used 98 vCPU-minutes."]}}